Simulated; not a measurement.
{"formula": "Rb2MgH4", "space_group": "Pnma", "property": "dielectric response", "method": {"name": "r²SCAN perturbation theory, at 0 K", "program": "dft", "known_error": "In our tests against measurements, in r²SCAN, electronic permittivities of main-group and closed-shell compounds were typically 4% too high (65 crystals)."}, "notes": ["The indices and the reflectance, at normal incidence, hold well below the gap and above the vibrations, and the polarisability is by Clausius and Mossotti's relation. A single permittivity is a mean over directions, and the single index and the reflectance follow from the mean electronic permittivity. The principal indices are listed lowest first, and the birefringence is their spread.", "Tensors have x along a and y in the plane of a and b, and a Born tensor is that of the atom at its site's listed position, with a row for each direction of the field. An element's sites are numbered in the structure's order.", "The listed frequencies are harmonic, at Γ and transverse, with each degenerate set given once. Stability away from Γ wasn't calculated.", "The remaining notes are on the crystal's structure and ground state.", "The gap in r²SCAN is typically 20 to 30% too narrow, by our tests."], "caution": "Some of these results are doubtful; see the notes after them.", "values": {"static_permittivity": null, "electronic_permittivity": 2.67, "ionic_permittivity": null, "refractive_index": 1.63, "principal_refractive_indices": [1.63, 1.633, 1.64], "birefringence": 0.009, "reflectance_below_the_gap": 0.058, "electronic_polarisability_Å3_per_formula_unit": 12.2, "static_permittivity_tensor": null, "electronic_permittivity_tensor": [[2.69, 0, 0], [0, 2.67, 0], [0, 0, 2.66]], "born_charges_e": [{"site": "Rb1", "mean": 1.06, "tensor": [[1.04, 0, -0.01], [0, 1.06, 0], [-0.02, 0, 1.07]]}, {"site": "Rb2", "mean": 1.12, "tensor": [[1.13, 0, 0], [0, 1.11, 0], [0, 0, 1.11]]}, {"site": "Mg", "mean": 1.27, "tensor": [[1.31, 0, -0.02], [0, 1.27, 0], [-0.02, 0, 1.22]]}, {"site": "H1", "mean": -0.86, "tensor": [[-0.83, 0, -0.06], [0, -0.81, 0], [-0.05, 0, -0.95]]}, {"site": "H2", "mean": -0.87, "tensor": [[-0.99, 0, 0.03], [0, -0.82, 0], [0.01, 0, -0.8]]}, {"site": "H3", "mean": -0.86, "tensor": [[-0.83, -0.04, 0.02], [-0.05, -0.91, 0.07], [0.01, 0.07, -0.82]]}], "infrared_active_frequencies_cm-1": [41, 45, 62, 63, 73, 75, 86, 94, 142, 161, 162, 168, 191, 268, 300, 330, 536, 544, 591, 591, 605, 619, 692, 708, 1235, 1256, 1268, 1295, 1300, 1377, 1378], "permittivity_that_each_adds": null, "other_optical_frequencies_cm-1": [23, 38, 42, 46, 47, 47, 54, 57, 58, 58, 59, 68, 80, 86, 108, 134, 138, 145, 146, 158, 169, 169, 207, 234, 287, 287, 314, 331, 350, 557, 568, 573, 599, 603, 617, 625, 628, 632, 667, 689, 743, 1217, 1232, 1255, 1256, 1256, 1285, 1294, 1370, 1376], "highest_polar_longitudinal_frequency_cm-1": 1380}, "structure": {"cell": {"a": 8.136, "b": 6.319, "c": 11.138}, "sites": [["Rb", "4c", 0.009, 0.25, 0.1979], ["Rb", "4c", 0.3462, 0.25, 0.9151], ["Mg", "4c", 0.2762, 0.25, 0.5794], ["H", "4c", 0.188, 0.25, 0.4259], ["H", "4c", 0.5013, 0.25, 0.5801], ["H", "8d", 0.1935, 0.0126, 0.6534]], "relaxed_in": "r²SCAN", "starting_structure": "a calculated one from the Materials Project"}, "ground_state": {"method": "r²SCAN", "program": "dft", "energy_above_hull_meV_per_atom": 27, "magnetic_order": "none"}, "notes_on_the_results": {"notes": ["The static permittivity is too unsure to count as a result. It rests on a polar vibration so soft, at 86 cm⁻¹, that a small error in the forces would change it by more than a fifth. As calculated, the static permittivity would be 6.58 along a, 18.2 along b and 10.6 along c, with a mean of 11.8. The lowest vibration that adds 0.1 or more is at 41 cm⁻¹ (kinetic energy 88% Rb). The polar vibrations' mean frequency, weighted by what each adds and taken over inverse squares, is only roughly 94 cm⁻¹.", "The lowest optical vibration's kinetic energy is 81% Rb and 10% H, and the highest one's 100% H.", "The lowest vibration at Γ, at 23 cm⁻¹, is too near zero to tell whether the crystal would distort.", "The structure's symmetry forbids piezoelectricity.", "The remaining notes are on the crystal's structure and ground state.", "The crystal lies 27 meV per atom above another structure of this formula, one built by analogy in space group I4/mmm."]}, "run_times": {"this_property": ["r²SCAN DFPT Γ-point phonons, permittivity and Born charges with their ground state (28 atoms, 16 k-points, further k-points of its own for the field's response): 49 s on 16 vCPUs (Intel Xeon)."]}}